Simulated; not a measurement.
{"subject": "A step of wet etching: the Si–Si bond of SiH₂(OH)–SiH₃, attacked in water by F⁻ with NH₄⁺, with 3 further water molecules", "context": "The cluster is a free molecule that stands for one site of silicon, with no lattice to hold it. The etchant is met in ammonium fluoride. Clusters and etchants are crossed systematically, so this needn't be a workable etch, and one step's rate isn't a film's etch rate.", "cluster_smiles": "O[SiH2:1][SiH3:2]", "etchant_smiles": "[F-:3].[NH4+]", "numbered_atoms": "1 is the centre, 2 leaves it, and 3 or an atom like it attacks. Protons on N, O, S and halogens are free to move, so the names are of the starting forms.", "total_charge": 0, "method": {"search": "A learned potential (OrbMol-v2), with a correction for the solvent that we fitted to DFT, searched at random for the complexes, intermediates and saddles, with protons passing directly or by way of the other molecules. It kept only paths on which the named etchant breaks the named bond, though a water may bind the centre too, and which leave the cluster's other bonds whole. So an attack by another of the molecules, on another bond or on a capping group may be faster. Most of that search ran on a quicker network that we taught to copy the potential, which then refined the lowest. All structures are closed shells, so no path by way of radicals, or of the solid's own electrons and holes, was searched.", "structures_and_vibrations": "B3LYP-D4 in PySCF, in a C-PCM continuum of water with SMD's radii (but at least 2 Å for metals), then converged the lowest candidates, followed each saddle downhill to both its ends by relaxations in short steps, and gave the vibrations, by differences of its forces. Its basis is def2-SVP on H to F, and def2-TZVP on heavier atoms without the main groups' f functions, with diffuse functions on N, chalcogens and halogens. Every structure, vibration and energy here is from DFT or beyond. ", "energies": "Final energies are single points by PySCF, in the def2-TZVPD basis with density fitting, in SMD's continuum of water at 25 °C, with SMD18's radii for Br and I and at least 2 Å for each metal. Elements past Kr have def2's scalar-relativistic core potentials, and there is no other relativity, no spin–orbit coupling and no counterpoise correction. The second continuum is C-PCM, with 1.2 times the van der Waals radii (1.32 Å for H, and at least 2.4 Å for metals) and no surface tensions. The values in a vacuum are on the same structures. There most ions with two or more negative charges don't bind their last electrons, which only the basis holds in. CCSD(T) is a composite estimate of its basis limit in a vacuum, with ωB97M-V's solvation energy added: Hartree–Fock in quadruple zeta, MP2's correlation extrapolated from triple and quadruple zeta (both by PySCF), and Psi4's DLPNO-CCSD(T) less its local MP2 in triple zeta, with its normal cut-offs, but for a tight one on pairs and looser ones on triples. The bases are jun-cc-pV(n+d)Z for H, B to F and Al to Cl, cc-pwCVnZ for the d block, and aug-cc-pwCVnZ less its highest diffuse shell for the heavier p block, with core potentials from Cu on. The d block's outer cores and the heavier p block's d shells are correlated, and other cores are frozen. On 14 small reactions of ours, the local approximation was 0.014 eV (0.6% of their mean size) from canonical CCSD(T) on average, and at most 0.04 eV (3%), and bound every complex a little too weakly.", "charges_and_bond_orders": "Charges, Wiberg's bond orders (both in intrinsic atomic orbitals) and frontier levels are ωB97M-V's in SMD. Atoms are numbered by their lines in that point's own structure, and angles are in degrees.", "free_energies": "A free energy adds to each method's energy the zero-point and thermal terms of a rigid rotor and harmonic oscillator, with Grimme's free-rotor entropy for soft modes, at 1 mol/L. Each state is the lowest arrangement that was found for it, with no symmetry number or entropy of conformers, so values are for one bond. Changes of conformer and of hydrogen bonds, the moves of protons away from an intermediate's centre or within the reactants' and products' complexes, and a metal's uptake of water are all taken to be fast.", "barriers_and_rates": "The barrier is the largest rise in free energy along the path, from the separate reactants, their complex, or any intermediate that is reached before that rise's top. B3LYP-D4, with estimated thermal terms, judges which minima off the path are so reached. But where such a minimum seemed deep enough to raise the barrier, and its way in lay within about 30 kJ/mol of that top, ωB97M-V at 25 °C settles it for all methods. Every method's barrier is along the path that is lowest by ωB97M-V, which needn't be its own lowest. Rates are Eyring's, with no tunnelling or recrossing. The continuum is that of pure water at 25 °C at every temperature, which is a rough stand-in for a hot or concentrated bath, and its own entropy is counted in the energy. Bringing molecules together costs a gas's entropy here, so a barrier from the separate reactants probably grows too fast with temperature, by roughly 15 kJ/mol in 100 K, and these rates give no reliable activation energy."}, "known_errors": "These calculations missed their check against measurements, in every method. On 31 measured rates of molecules in water, ωB97M-V's barriers are 13 kJ/mol (17%) off on average, which is over a hundredfold in rate. It orders 49 of 53 clearly different pairs of molecules' rates rightly, but its differences are about as far off as the measured ones are large. Against 19 etch rates of Si, Ge and their compounds, each taken as one site's barrier, it's 27 kJ/mol (30%) off, and orders only 16 of 21 clear pairs rightly, so it doesn't predict selectivities. Its 22 activation energies are 30 kJ/mol (51%) too low on average. No molecule tested an oxidation, fluoride's attack on Si, or any bond of Si or Ge but Si–O, and nothing tested HfO₂, ZrO₂, a low-k film or any III–V compound but AlN. For Si–Si and Si–H bonds, ωB97M-V's barriers are 4 kJ/mol (5%) off on average against five etch rates of silicon, in baths with no oxidant. In our own tests, three new searches in place of the one, with an earlier and less thorough way of following them up, moved 102 barriers by 4 kJ/mol (6%) on average, 13 of them by over 10, and by at most 26. Converging and vibrating the structures again in a triple-zeta basis on every atom moved 21 smaller cases' barriers by 1.2 kJ/mol (1.4%) on average, and by at most 4. The forces leave out the grid's response. Adding it, on a finer grid, moved 34 structures' free energies by 0.3 kJ/mol on average (0.4% of a typical barrier), and by at most 3.", "separate_reactants": {"about": "The zero of every level is the cluster alone at 1 mol/L, and the etchant together with its waters at 1 mol/L, each in the continuum. That leaves out the coming together of F⁻ and NH₄⁺ from a dilute bath, whose free energy is −6 kJ/mol by ωB97M-V at 1 mol/L, from three waters round each. The etchant's waters are arranged as in a further search, for forms with fewer hydrogen bonds, whose softer vibrations lower the free energy. ", "cluster": {"centre": "Si2", "centre's_charge": 0.87, "centre's_neighbours": [{"atoms": "Si2–Si3", "group": "SiH₃, which leaves", "length_ang": 2.346, "bond_order": 0.99, "charge": 0.37}, {"atoms": "Si2–O1", "group": "OH", "length_ang": 1.669, "bond_order": 0.75, "charge": -0.92, "hydrogen_bonds_accepted": 0, "angle_from_the_leaving_atom": 106}, {"atoms": "Si2–H5", "group": "H", "length_ang": 1.489, "bond_order": 0.91, "charge": -0.18, "angle_from_the_leaving_atom": 111}, {"atoms": "Si2–H6", "group": "H", "length_ang": 1.489, "bond_order": 0.9, "charge": -0.18, "angle_from_the_leaving_atom": 111}], "highest_filled_eV": -10.13, "lowest_empty_eV": 0.879}, "etchant_with_its_waters": {"molecules": "F⁻ + NH₄⁺ + 3 H₂O", "highest_filled_eV": -11.274, "imaginary_modes_counted_as_real_per_cm": ["50i", "33i", "23i", "15i"]}}, "mechanism": "associative: the centre takes a new group, and the bond breaks afterwards", "lowest_path_found": [{"point": "the reactants' complex", "molecules": "Si₂H₆O + F⁻ + NH₄⁺ + 3 H₂O", "free_energy_at_25_C_kJ_per_mol": {"ωB97M-V": 31.4, "PBE0-D3(BJ)": 23.1, "r²SCAN-D4": 24.3, "LC-ωPBE-D3(BJ)": 33.5, "CCSD(T)": 35.5, "ωB97M-V in C-PCM": 25.0}, "energy_without_thermal_terms_by_ωB97M-V_kJ_per_mol": -43.2, "centre": "Si2", "centre's_charge": 0.86, "centre's_neighbours": [{"atoms": "Si2–Si3", "group": "SiH₃, which leaves", "length_ang": 2.355, "bond_order": 0.96, "charge": 0.33}, {"atoms": "Si2–O1", "group": "OH", "length_ang": 1.658, "bond_order": 0.76, "charge": -0.92, "hydrogen_bonds_accepted": 1, "angle_from_the_leaving_atom": 112}, {"atoms": "Si2–H10", "group": "H", "length_ang": 1.489, "bond_order": 0.91, "charge": -0.17, "angle_from_the_leaving_atom": 110}, {"atoms": "Si2–H11", "group": "H", "length_ang": 1.486, "bond_order": 0.92, "charge": -0.16, "angle_from_the_leaving_atom": 109}]}, {"point": "saddle 1", "what": "Between the two ends of its descents, Si2–F4 forms.", "unstable_mode_per_cm": "82i", "that_mode_mostly_changes": ["Si2–F4"], "free_energy_at_25_C_kJ_per_mol": {"ωB97M-V": 53.3, "PBE0-D3(BJ)": 54.4, "r²SCAN-D4": 50.6, "LC-ωPBE-D3(BJ)": 61.2, "CCSD(T)": 61.2, "ωB97M-V in C-PCM": 44.5}, "energy_without_thermal_terms_by_ωB97M-V_kJ_per_mol": -21.9, "centre": "Si2", "centre's_charge": 0.88, "centre's_neighbours": [{"atoms": "Si2–Si3", "group": "SiH₃, which leaves", "length_ang": 2.341, "bond_order": 0.96, "charge": 0.35}, {"atoms": "Si2–O1", "group": "OH", "length_ang": 1.694, "bond_order": 0.7, "charge": -0.88, "hydrogen_bonds_accepted": 1, "angle_from_the_leaving_atom": 116}, {"atoms": "Si2–F4", "group": "F", "length_ang": 2.293, "bond_order": 0.14, "charge": -0.67, "hydrogen_bonds_accepted": 2, "angle_from_the_leaving_atom": 76}, {"atoms": "Si2–H10", "group": "H", "length_ang": 1.482, "bond_order": 0.9, "charge": -0.18, "angle_from_the_leaving_atom": 117}, {"atoms": "Si2–H11", "group": "H", "length_ang": 1.512, "bond_order": 0.86, "charge": -0.23, "angle_from_the_leaving_atom": 105}]}, {"point": "intermediate 1", "what": "an adduct", "molecules": "Si₂H₆OF⁻ + NH₄⁺ + 3 H₂O", "free_energy_at_25_C_kJ_per_mol": {"ωB97M-V": 41.4, "PBE0-D3(BJ)": 40.4, "r²SCAN-D4": 41.2, "LC-ωPBE-D3(BJ)": 46.3, "CCSD(T)": 52.1, "ωB97M-V in C-PCM": 34.4}, "energy_without_thermal_terms_by_ωB97M-V_kJ_per_mol": -35.8, "centre": "Si2", "centre's_charge": 0.92, "centre's_neighbours": [{"atoms": "Si2–Si3", "group": "SiH₃, which leaves", "length_ang": 2.36, "bond_order": 0.94, "charge": 0.28}, {"atoms": "Si2–O1", "group": "OH", "length_ang": 1.815, "bond_order": 0.51, "charge": -0.91, "hydrogen_bonds_accepted": 1, "angle_from_the_leaving_atom": 93}, {"atoms": "Si2–F4", "group": "F", "length_ang": 1.857, "bond_order": 0.36, "charge": -0.66, "hydrogen_bonds_accepted": 1, "angle_from_the_leaving_atom": 90}, {"atoms": "Si2–H10", "group": "H", "length_ang": 1.487, "bond_order": 0.9, "charge": -0.2, "angle_from_the_leaving_atom": 120}, {"atoms": "Si2–H11", "group": "H", "length_ang": 1.49, "bond_order": 0.9, "charge": -0.2, "angle_from_the_leaving_atom": 119}]}, {"point": "saddle 2", "what": "Between the two ends of its descents, Si2–Si3 breaks.", "unstable_mode_per_cm": "63i", "that_mode_mostly_changes": ["Si2–Si3"], "free_energy_at_25_C_kJ_per_mol": {"ωB97M-V": 67.7, "PBE0-D3(BJ)": 69.1, "r²SCAN-D4": 67.3, "LC-ωPBE-D3(BJ)": 89.0, "CCSD(T)": 77.9, "ωB97M-V in C-PCM": 58.7}, "energy_without_thermal_terms_by_ωB97M-V_kJ_per_mol": -3.3, "centre": "Si2", "centre's_charge": 1.36, "centre's_neighbours": [{"atoms": "Si2–Si3", "group": "SiH₃, which leaves", "length_ang": 3.155, "bond_order": 0.24, "charge": -0.24}, {"atoms": "Si2–O1", "group": "OH", "length_ang": 1.643, "bond_order": 0.76, "charge": -0.9, "hydrogen_bonds_accepted": 1, "angle_from_the_leaving_atom": 92}, {"atoms": "Si2–F4", "group": "F", "length_ang": 1.653, "bond_order": 0.55, "charge": -0.62, "hydrogen_bonds_accepted": 0, "angle_from_the_leaving_atom": 166}, {"atoms": "Si2–H10", "group": "H", "length_ang": 1.472, "bond_order": 0.86, "charge": -0.21, "angle_from_the_leaving_atom": 82}, {"atoms": "Si2–H11", "group": "H", "length_ang": 1.474, "bond_order": 0.86, "charge": -0.2, "angle_from_the_leaving_atom": 65}]}, {"point": "intermediate 2", "what": "an intermediate with the bond broken and a new group on the centre", "molecules": "SiH₃OF + SiH₃⁻ + NH₄⁺ + 3 H₂O", "free_energy_at_25_C_kJ_per_mol": {"ωB97M-V": 53.4, "PBE0-D3(BJ)": 55.3, "r²SCAN-D4": 50.3, "LC-ωPBE-D3(BJ)": 78.3, "CCSD(T)": 61.2, "ωB97M-V in C-PCM": 43.7}, "energy_without_thermal_terms_by_ωB97M-V_kJ_per_mol": -9.6, "centre": "Si2", "centre's_charge": 1.42, "centre's_neighbours": [{"atoms": "Si2–Si3", "group": "SiH₃, which leaves", "length_ang": 4.167, "bond_order": 0, "charge": -0.2}, {"atoms": "Si2–O1", "group": "OH", "length_ang": 1.624, "bond_order": 0.83, "charge": -0.92, "hydrogen_bonds_accepted": 1, "angle_from_the_leaving_atom": 42}, {"atoms": "Si2–F4", "group": "F", "length_ang": 1.637, "bond_order": 0.59, "charge": -0.6, "hydrogen_bonds_accepted": 1, "angle_from_the_leaving_atom": 93}, {"atoms": "Si2–H10", "group": "H", "length_ang": 1.476, "bond_order": 0.88, "charge": -0.2, "angle_from_the_leaving_atom": 81}, {"atoms": "Si2–H11", "group": "H", "length_ang": 1.474, "bond_order": 0.9, "charge": -0.18, "angle_from_the_leaving_atom": 151}]}, {"point": "saddle 3", "what": "Between the two ends of its descents, H9 moves from O1 to Si3.", "unstable_mode_per_cm": "519i", "that_mode_mostly_changes": ["Si3–H9", "O1–H9"], "free_energy_at_25_C_kJ_per_mol": {"ωB97M-V": 52.9, "PBE0-D3(BJ)": 52.4, "r²SCAN-D4": 45.7, "LC-ωPBE-D3(BJ)": 75.5, "CCSD(T)": 61.0, "ωB97M-V in C-PCM": 42.8}, "energy_without_thermal_terms_by_ωB97M-V_kJ_per_mol": -4.6, "note": "By ωB97M-V, with the thermal terms, it lies under a neighbouring minimum, and so is no barrier from that side.", "centre": "Si2", "centre's_charge": 1.42, "centre's_neighbours": [{"atoms": "Si2–Si3", "group": "SiH₃, which leaves", "length_ang": 4.125, "bond_order": 0, "charge": -0.11}, {"atoms": "Si2–O1", "group": "OH", "length_ang": 1.615, "bond_order": 0.86, "charge": -0.94, "hydrogen_bonds_accepted": 1, "angle_from_the_leaving_atom": 41}, {"atoms": "Si2–F4", "group": "F", "length_ang": 1.643, "bond_order": 0.58, "charge": -0.59, "hydrogen_bonds_accepted": 1, "angle_from_the_leaving_atom": 94}, {"atoms": "Si2–H10", "group": "H", "length_ang": 1.478, "bond_order": 0.88, "charge": -0.2, "angle_from_the_leaving_atom": 82}, {"atoms": "Si2–H11", "group": "H", "length_ang": 1.476, "bond_order": 0.89, "charge": -0.19, "angle_from_the_leaving_atom": 151}], "other_changing_bonds": [{"atoms": "O1–H9", "length_ang": 1.136, "bond_order": 0.49}, {"atoms": "Si3–H9", "length_ang": 1.961, "bond_order": 0.41}]}, {"point": "the products' complex", "molecules": "SiH₂OF⁻ + SiH₄ + NH₄⁺ + 3 H₂O", "free_energy_at_25_C_kJ_per_mol": {"ωB97M-V": -72.0, "PBE0-D3(BJ)": -56.0, "r²SCAN-D4": -69.9, "LC-ωPBE-D3(BJ)": -55.3, "CCSD(T)": -68.1, "ωB97M-V in C-PCM": -78.3}, "energy_without_thermal_terms_by_ωB97M-V_kJ_per_mol": -128.8, "centre": "Si2", "centre's_charge": 1.41, "centre's_neighbours": [{"atoms": "Si2–Si3", "group": "SiH₄, which leaves", "length_ang": 4.122, "bond_order": 0, "charge": 0.57}, {"atoms": "Si2–O1", "group": "O", "length_ang": 1.589, "bond_order": 0.96, "charge": -1.04, "hydrogen_bonds_accepted": 3}, {"atoms": "Si2–F4", "group": "F", "length_ang": 1.646, "bond_order": 0.57, "charge": -0.61, "hydrogen_bonds_accepted": 0}, {"atoms": "Si2–H10", "group": "H", "length_ang": 1.486, "bond_order": 0.85, "charge": -0.23}, {"atoms": "Si2–H11", "group": "H", "length_ang": 1.486, "bond_order": 0.86, "charge": -0.22}], "imaginary_modes_counted_as_real_per_cm": ["56i"]}], "barrier": {"at_25_C_kJ_per_mol": {"ωB97M-V": 67.7, "PBE0-D3(BJ)": 69.1, "r²SCAN-D4": 67.3, "LC-ωPBE-D3(BJ)": 89.0, "CCSD(T)": 77.9, "ωB97M-V in C-PCM": 58.7}, "range_over_the_methods_kJ_per_mol": 30.3, "that_range_as_percent_of_ωB97M-V's_barrier": 45, "by_ωB97M-V_it_runs": "from the separate reactants to saddle 2", "its_parts_by_ωB97M-V_kJ_per_mol": {"energy_in_a_vacuum": -49.0, "the_continuum": 45.8, "zero_point_energy": 10.7, "thermal_enthalpy": -5.3, "minus_T_times_entropy": 65.5}, "the_same_rise_by_the_structures'_B3LYP-D4_kJ_per_mol": 87.9}, "rates": [{"celsius": 25, "barrier_by_ωB97M-V_kJ_per_mol": 67.7, "log10_of_the_rate_per_second_with_1_mol_per_L_of_etchant_with_its_parts_together": {"ωB97M-V": 0.9, "PBE0-D3(BJ)": 0.7, "r²SCAN-D4": 1.0, "LC-ωPBE-D3(BJ)": -2.8, "CCSD(T)": -0.9, "ωB97M-V in C-PCM": 2.5}}, {"celsius": 80, "barrier_by_ωB97M-V_kJ_per_mol": 78.9, "log10_of_the_rate_per_second_with_1_mol_per_L_of_etchant_with_its_parts_together": {"ωB97M-V": 1.2, "PBE0-D3(BJ)": 1.0, "r²SCAN-D4": 1.2, "LC-ωPBE-D3(BJ)": -2.0, "CCSD(T)": -0.3, "ωB97M-V in C-PCM": 2.5}}], "another_path": {"mechanism": "associative: the centre takes a new group, and the bond breaks afterwards", "points": ["the reactants' complex", "saddle 1", "intermediate 1", {"point": "saddle 4", "what": "Between the two ends of its descents, Si2–Si3 breaks and H9 moves from O1 to Si3.", "unstable_mode_per_cm": "79i", "that_mode_mostly_changes": ["Si2–Si3", "Si3–H9"], "free_energy_at_25_C_kJ_per_mol": {"ωB97M-V": 71.7, "PBE0-D3(BJ)": 76.5, "r²SCAN-D4": 75.4, "LC-ωPBE-D3(BJ)": 96.8, "CCSD(T)": 78.7, "ωB97M-V in C-PCM": 62.5}, "energy_without_thermal_terms_by_ωB97M-V_kJ_per_mol": 5.6, "centre": "Si2", "centre's_charge": 1.39, "centre's_neighbours": [{"atoms": "Si2–Si3", "group": "SiH₃, which leaves", "length_ang": 3.353, "bond_order": 0.17, "charge": -0.27}, {"atoms": "Si2–O1", "group": "OH", "length_ang": 1.664, "bond_order": 0.69, "charge": -0.88, "hydrogen_bonds_accepted": 2, "angle_from_the_leaving_atom": 74}, {"atoms": "Si2–F4", "group": "F", "length_ang": 1.636, "bond_order": 0.59, "charge": -0.6, "hydrogen_bonds_accepted": 0, "angle_from_the_leaving_atom": 175}, {"atoms": "Si2–H10", "group": "H", "length_ang": 1.472, "bond_order": 0.88, "charge": -0.19, "angle_from_the_leaving_atom": 77}, {"atoms": "Si2–H11", "group": "H", "length_ang": 1.472, "bond_order": 0.88, "charge": -0.19, "angle_from_the_leaving_atom": 78}], "other_changing_bonds": [{"atoms": "Si3–H9", "length_ang": 2.467, "bond_order": 0.1}]}, "the products' complex"], "barrier_at_25_C_kJ_per_mol": {"ωB97M-V": 71.7, "PBE0-D3(BJ)": 76.5, "r²SCAN-D4": 75.4, "LC-ωPBE-D3(BJ)": 96.8, "CCSD(T)": 78.7, "ωB97M-V in C-PCM": 62.5}}, "net_reaction": {"about": "That bond's reaction with the neutral reagent, between separate molecules in the continuum with no explicit water, each at 1 mol/L but for water, which is pure. Against eight measured equilibria, ωB97M-V's net reactions are 28 kJ/mol (109%) too favourable for the four in which HF replaces a borate's OH, and 6 (47%) off on average for the rest. Against the NBS tables (Wagman et al., J. Phys. Chem. Ref. Data 11, Suppl. 2, 1982), ωB97M-V in SMD hydrates a lone HF 14 kJ/mol (43%) too weakly, and a water 4 kJ/mol (16%) too strongly, which by itself makes the side with HF too high.", "smiles": "F + O[SiH2][SiH3] >> O[SiH2]F + [SiH4]", "free_energy_at_25_C_kJ_per_mol": {"ωB97M-V": -153.3, "PBE0-D3(BJ)": -130.8, "r²SCAN-D4": -148.1, "LC-ωPBE-D3(BJ)": -138.0, "CCSD(T)": -148.4, "ωB97M-V in C-PCM": -154.7}, "energy_without_thermal_terms_by_ωB97M-V_kJ_per_mol": -148.9}, "starts_in_the_search": 9200, "series": ["Si–SiH₃, with H or OH on the centre, in which what changes is the number of OH groups on the centre", "MH₂(OH)–M′H₃, in which what changes is the elements M and M′", "SiH₂(OH) bound to a larger piece of Si or SiGe, in which what changes is the group that leaves", "SiH₂(OH) bound to a substituted Si, in which what changes is the group that leaves", "SiH₂(OH) bound to a dopant, in which what changes is the group that leaves", "SiH₂(OH)–SiH₃ with each etchant"], "structures_ang": {"the separate cluster": ["O 1.200 1.192 0.939", "Si -0.329 0.684 0.506", "Si -0.036 -1.177 -0.893", "H 1.281 1.957 1.530", "H -1.120 0.325 1.715", "H -1.060 1.772 -0.199", "H 0.677 -2.265 -0.173", "H -1.366 -1.682 -1.326", "H 0.752 -0.807 -2.098"], "the reactants' complex": ["O -2.032 0.052 -0.237", "Si -1.731 0.811 -1.680", "Si 0.263 2.063 -1.630", "F -0.894 -2.140 0.190", "N 0.503 -1.000 2.164", "O -1.195 1.317 2.078", "O 1.241 -2.035 -1.305", "O 2.805 -0.649 0.478", "H -1.589 -0.852 -0.075", "H -1.668 -0.187 -2.784", "H -2.873 1.726 -1.939", "H 0.222 3.078 -0.544", "H 1.449 1.195 -1.409", "H 0.442 2.775 -2.926", "H 0.643 -1.507 3.043", "H -0.018 -0.116 2.336", "H -0.061 -1.571 1.482", "H 1.420 -0.791 1.716", "H -1.604 0.921 1.272", "H -1.915 1.375 2.724", "H 1.019 -1.533 -2.104", "H 0.392 -2.090 -0.785", "H 2.882 0.268 0.173", "H 2.298 -1.109 -0.238"], "saddle 1": ["O -1.810 -0.377 0.204", "Si -1.199 -1.880 0.690", "Si -0.067 -3.109 -0.949", "F 0.762 -0.736 0.370", "N -0.534 1.714 -1.154", "O 1.076 1.014 2.239", "O 1.883 0.273 -1.729", "O 0.168 3.305 1.093", "H -2.778 -0.350 0.154", "H -0.621 -1.893 2.054", "H -2.501 -2.619 0.897", "H 1.271 -3.570 -0.489", "H 0.122 -2.286 -2.174", "H -0.819 -4.329 -1.367", "H -1.045 0.922 -0.701", "H 0.348 1.342 -1.560", "H -1.112 2.142 -1.883", "H -0.298 2.416 -0.419", "H 0.944 0.314 1.536", "H 0.535 0.726 2.990", "H 2.683 0.741 -1.447", "H 1.537 -0.175 -0.906", "H 0.926 3.899 0.980", "H 0.527 2.513 1.572"], "intermediate 1": ["O 0.820 -1.384 -2.125", "Si 1.510 -1.171 -0.460", "Si -0.446 -1.991 0.573", "F 2.270 -0.841 1.202", "N -0.537 2.277 -0.936", "O 1.084 0.789 2.908", "O -1.228 0.209 -2.684", "O -1.196 1.690 1.723", "H 0.687 -2.307 -2.389", "H 1.659 0.284 -0.730", "H 2.643 -2.108 -0.704", "H -0.839 -3.303 -0.026", "H -1.602 -1.079 0.328", "H -0.375 -2.198 2.048", "H -0.984 3.159 -1.205", "H -0.845 1.508 -1.585", "H 0.480 2.383 -1.006", "H -0.791 2.042 0.057", "H 1.543 0.160 2.296", "H 0.904 0.275 3.709", "H -0.490 -0.444 -2.499", "H -2.040 -0.241 -2.407", "H -1.838 0.964 1.738", "H -0.389 1.328 2.174"], "saddle 2": ["O -0.120 -1.384 -0.835", "Si -1.062 -0.696 -1.993", "Si 0.663 1.945 -1.960", "F -1.980 -2.009 -2.403", "N -0.822 1.417 1.123", "O -1.014 -2.423 1.561", "O 2.137 -0.557 0.331", "O 0.604 -0.522 2.612", "H 0.725 -0.972 -0.506", "H -2.096 0.232 -1.508", "H -0.401 -0.376 -3.271", "H -0.016 2.556 -3.177", "H 1.906 1.398 -2.649", "H 1.284 3.220 -1.394", "H -0.395 1.444 0.154", "H -0.284 0.764 1.738", "H -1.795 1.098 1.056", "H -0.809 2.361 1.523", "H -0.748 -2.153 0.650", "H -0.762 -3.356 1.633", "H 2.422 0.342 0.108", "H 1.751 -0.488 1.235", "H 0.780 -0.539 3.565", "H 0.032 -1.306 2.408"], "intermediate 2": ["O -1.770 -0.356 0.017", "Si -1.921 -1.161 1.419", "Si -0.658 -1.962 -2.471", "F -0.441 -1.439 2.060", "N 2.010 -0.053 1.083", "O -0.609 2.084 -0.279", "O 0.601 2.128 2.194", "O 1.536 0.845 -1.548", "H -1.437 -0.907 -0.837", "H -2.512 -2.502 1.244", "H -2.631 -0.321 2.399", "H -1.440 -2.217 -3.749", "H -0.079 -3.355 -2.277", "H 0.573 -1.323 -3.115", "H 1.469 -0.896 1.303", "H 1.607 0.753 1.616", "H 1.925 0.168 0.061", "H 2.993 -0.197 1.336", "H -1.135 1.252 -0.181", "H -1.216 2.744 -0.646", "H 1.098 2.945 2.349", "H 0.126 2.270 1.341", "H 1.146 0.128 -2.081", "H 0.764 1.373 -1.239"], "saddle 3": ["O -1.543 -0.660 -0.264", "Si -2.165 -0.939 1.200", "Si 0.316 -2.788 -1.528", "F -0.993 -0.820 2.346", "N 1.975 0.475 -0.674", "O -0.555 1.654 -1.218", "O -0.082 3.062 1.094", "O 1.333 0.892 2.032", "H -0.895 -1.462 -0.740", "H -2.679 -2.316 1.354", "H -3.158 0.094 1.555", "H 1.769 -2.336 -1.616", "H 0.135 -3.270 -2.954", "H 0.528 -4.116 -0.829", "H 1.163 0.957 -1.112", "H 1.850 0.540 0.366", "H 2.853 0.923 -0.956", "H 1.983 -0.512 -0.969", "H -1.016 1.962 -2.012", "H -1.024 0.830 -0.922", "H -0.915 3.254 1.550", "H -0.345 2.648 0.237", "H 0.658 0.228 2.253", "H 0.810 1.701 1.806"], "the products' complex": ["O -0.935 -0.606 -0.890", "Si -2.408 -0.665 -0.296", "Si -0.411 1.409 2.655", "F -2.378 -0.993 1.317", "N 1.324 -1.539 0.237", "O 2.626 0.985 0.090", "O -0.102 -1.812 -3.138", "O 0.382 1.663 -1.306", "H -0.163 0.836 -1.143", "H -3.141 0.625 -0.377", "H -3.237 -1.764 -0.855", "H 0.375 0.175 2.432", "H -1.031 1.857 1.386", "H -1.468 1.152 3.664", "H 1.951 -0.705 0.235", "H 1.199 -1.875 1.196", "H 1.736 -2.287 -0.330", "H 0.386 -1.239 -0.174", "H 3.395 1.064 -0.493", "H 0.489 2.477 3.158", "H 0.094 -1.092 -3.755", "H -0.443 -1.356 -2.321", "H -0.099 2.371 -0.852", "H 1.858 1.320 -0.443"], "saddle 4": ["O 0.921 0.219 0.169", "Si 0.735 0.687 -1.417", "Si 3.975 1.162 -0.697", "F -0.868 0.429 -1.623", "N -3.068 0.417 0.411", "O -2.536 -2.296 -0.046", "O -0.904 1.210 2.037", "O -0.017 -2.278 1.010", "H 1.891 0.367 0.356", "H 0.914 2.128 -1.660", "H 1.386 -0.196 -2.399", "H 4.165 1.591 -2.150", "H 5.178 0.228 -0.611", "H 4.618 2.382 -0.047", "H -3.984 0.559 0.848", "H -3.020 0.958 -0.459", "H -2.925 -0.602 0.195", "H -2.308 0.738 1.058", "H -1.605 -2.353 0.288", "H -2.481 -2.519 -0.988", "H -0.180 0.862 1.469", "H -0.851 0.695 2.857", "H 0.380 -1.427 0.718", "H 0.586 -2.962 0.682"]}, "run_times": ["search by a learned potential (OrbMol-v2) plus a model of solvation (24 atoms): 809 s on 32 vCPUs (AMD EPYC).", "convergence of saddles, with the descents to their ends, by B3LYP-D4 in C-PCM water, in PySCF, 4 runs (24 atoms): 410 to 633 s each on 8 vCPUs (AMD EPYC).", "relaxation of the lowest candidates by B3LYP-D4 in C-PCM water, in PySCF, 4 runs (24 atoms): 285 to 376 s each on 8 vCPUs (AMD EPYC, Intel Xeon).", "vibrations by B3LYP-D4 in C-PCM water, in PySCF, 8 runs (24 atoms): 349 to 964 s each on 16 vCPUs (AMD EPYC, Intel Xeon).", "search by a learned potential (OrbMol-v2) plus a model of solvation, 4 runs (2 to 9 atoms): 11 to 99 s each on 4 vCPUs (AMD EPYC).", "relaxation of the lowest candidates by B3LYP-D4 in C-PCM water, in PySCF, 5 runs (2 to 15 atoms): 12 to 152 s each on 4 vCPUs (AMD EPYC, Intel Xeon).", "vibrations by B3LYP-D4 in C-PCM water, in PySCF, 5 runs (2 to 15 atoms): 7 to 250 s each on 4 vCPUs (AMD EPYC).", "search by a learned potential (OrbMol-v2) plus a model of solvation (15 atoms): 397 s on 16 vCPUs (AMD EPYC).", "def2-TZVPD single points in PySCF, in four functionals in SMD water, and in ωB97M-V also in C-PCM and a vacuum, 13 runs (2 to 24 atoms): 11 to 656 s each on 4 vCPUs (AMD EPYC, Intel Xeon)."]}